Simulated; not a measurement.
{"subject": "Diffusion of one Au adatom at an A step (with a square microfacet) of Ir(111)", "series": ["Adatoms at an A step (with a square microfacet) of Ir(111), in which the adatom changes", "Au adatoms at an A step (with a square microfacet) of metals' close-packed faces, in which the substrate's metal changes"], "substrate": "The cell has Ir₈₀ and one adatom, in 10.84 × 11.18 Å at 90°, and is 24.3 Å high. It was cut from the fcc crystal (a = 3.834 Å in r²SCAN+rVV10), with close-packed rows along x, and its lowest 40 atoms are held. The slab is the vicinal (3 2 2) face, whose straight steps have no kinks and lie only four or five rows apart. The clean slab was relaxed in each semilocal method, also from one random shake, which found nothing lower by over 0.02 eV. No other reconstruction was tried, whatever the real face does.", "method": {"r²SCAN+rVV10": "Plane-wave PAW in the DFT code, with a cutoff of 570 eV (the middle of a smooth one), 3 × 3 k-points centred on Γ, Gaussian smearing of 0.15 eV extrapolated to zero, and a dipole correction. Sites and saddles were run without spin, unless a test of each found a lower magnetic state. Each site and saddle is converged to 0.03 eV/Å on DFT's own forces, and each saddle's DFT curvature along its path is negative or nearly zero, unless a doubt says otherwise. Forces had an SCF tolerance of 1e-6 eV an atom, which is looser than the default. Each energy had the default, and the program's search for lower electronic states.", "PBEsol": "Converged in the same way at its own lattice constant (-0.1%), with a cutoff of 420 eV. Its points began at r²SCAN+rVV10's, and it had no search of its own for other sites or paths.", "RPBE": "Converged in the same way at its own lattice constant (+1.4%), with a cutoff of 420 eV. Its points began at r²SCAN+rVV10's, and it had no search of its own for other sites or paths.", "search": "The learned potential PET-MAD-S v1.6.0 and then PET-OMAD-S v1.0.0, corrected to this case's 38 r²SCAN+rVV10 points, proposed the structures. From 18 unlike places it found 7 sites and traced 5 paths between sites, and 5 exchanges with one surface atom, of which DFT followed the lowest if it came within about 0.6 eV of the hops. Every energy here is DFT's, but which sites a saddle joins, and the stability of each point in other directions, rest on that corrected potential. An exchange that DFT didn't follow can still end far below the adatom's lowest site.", "left_out": "The energies have no zero-point or thermal part, and no spin–orbit coupling. The cell is neutral, and the surface has no defects but those named."}, "known_errors": ["Against 5 measured barriers along steps, r²SCAN+rVV10's median error is 35% (0.27 eV), and against 10 measured Ehrlich–Schwoebel barriers it is 0.15 eV (120% of their mean size), with 0.68 eV the worst. PBEsol's are 39% and 136%, and RPBE's 30% and 98%. Always guessing the median measured value would err by 18% and 0.05 eV (44%), so both miss our marks. It was noticed afterwards that one measured descent probably counts from a trap at the step's brink. Counted so, r²SCAN+rVV10's median error falls to 0.10 eV (85%), which still misses. Real steps have kinks, at which descent can be easier. On flat faces, mostly of metals, r²SCAN+rVV10's barriers have a median error of 26% against 87 measurements, which misses our mark of 20%.", "Against 26 measured adsorption energies of metal atoms, nearly all on metals, r²SCAN+rVV10's median error is 26% (0.53 eV; always guessing the measured median gives 15%), and it binds too strongly in 21. That misses our mark of 10%.", "A harder search from other starts, begun on another potential, was made for 7 random cases of this sort (1 slower one had not ended, and may do worse). It changed none of 27 barriers by over 0.03 eV, and 1 more had a value in only one of the searches. Rearranged structures are only met by chance, and it met one over 0.1 eV below the usual search's lowest in none of those cases.", "In 4 random cases at steps, one more layer with a finer k-mesh and more vacuum changed barriers by a mean of 0.02 eV (4% of their mean size) and at most 0.05 eV, and adsorption energies by a mean of 0.01 eV (1% or less of their mean size) and at most 0.01 eV. It changed one case's Ehrlich–Schwoebel barriers by more, from +0.09 to -0.06 eV by a hop, and from -0.07 to -0.16 by exchange. Wider terraces weren't tried. "], "meanings": "An adsorption energy is from the clean slab and the free atom, and is negative where the atom binds. The terrace's hop runs along the step, between the first and second rows behind the edge's own. A barrier for descending counts from the lowest site at the brink, or from the terrace's if the brink has none. An Ehrlich–Schwoebel barrier is the descent's saddle less that of the terrace's hop. In an exchange the adatom takes the place of an atom of the edge, and pushes it out to the step's foot. Exchange on the terrace and along the foot isn't covered, though on some (100) faces it is the terrace's easier move.", "energies_eV": {"barrier for hopping on the terrace": {"r²SCAN+rVV10": 0.18, "PBEsol": 0.178, "RPBE": 0.14}, "barrier for hopping along the step's foot": {"r²SCAN+rVV10": 0.514, "PBEsol": 0.557, "RPBE": 0.423}, "barrier for descending by a hop": {"r²SCAN+rVV10": 0.088, "PBEsol": 0.095, "RPBE": 0.024}, "Ehrlich–Schwoebel barrier, by a hop": {"r²SCAN+rVV10": -0.166, "PBEsol": -0.206, "RPBE": -0.257}, "energy at the step's foot, from the terrace": {"r²SCAN+rVV10": -0.873, "PBEsol": -0.913, "RPBE": -0.617}, "adsorption energy at the step's foot": {"r²SCAN+rVV10": -4.33, "PBEsol": -4.257, "RPBE": -3.039}}, "agreement_between_methods": ["The barrier for hopping along the step's foot spans 0.134 eV among these 3 methods, or 27% of their mean size.", "The adsorption energy at the step's foot spans 1.291 eV among these 3 methods, or 33% of their mean size.", "They agree on the sign of each energy that more than one of them gives."], "rates_per_second": {"about": "At 25, 100, 250 and 400 °C, for crossing one copy of that saddle from the site that its barrier counts from, by transition-state theory with no tunnelling or recrossing. Every method takes r²SCAN+rVV10's prefactors, which treat the adatom alone, on a held slab, as a quantum harmonic oscillator. The prefactors haven't been checked against measurements, and an error of 0.1 eV in a barrier changes a rate 49-fold at 25 °C and 5.6-fold at 400 °C.", "hopping on the terrace": {"prefactor": "1.2e12, 1.2e12, 1.2e12, 1.2e12 (from vibrations of 1.5, 1.6 and 3.8 THz at the site, and 1.9 and 3.8 THz across the saddle)", "note": "The barrier is under 3 kT from 400 °C in RPBE. The motion is then no longer by separate hops, and the rate is only a scale.", "r²SCAN+rVV10": "1.1e9, 4.6e9, 2.3e10, 5.6e10", "PBEsol": "1.2e9, 4.9e9, 2.4e10, 5.8e10", "RPBE": "5.3e9, 1.6e10, 5.6e10, 1.1e11", "fastest_over_slowest": "4.7, 3.5, 2.4, 2"}, "hopping along the step's foot": {"prefactor": "2.9e12, 2.9e12, 2.9e12, 2.9e12 (from vibrations of 2.0, 2.5 and 3.4 THz at the site, and 1.6 and 3.7 THz across the saddle)", "r²SCAN+rVV10": "6.0e3, 3.3e5, 3.3e7, 4.1e8", "PBEsol": "1.1e3, 8.8e4, 1.3e7, 2.0e8", "RPBE": "2.1e5, 5.7e6, 2.5e8, 2.0e9", "fastest_over_slowest": "1.8e2, 65, 20, 10"}, "descending by a hop": {"prefactor": "9.7e11, 9.7e11, 9.7e11, 9.7e11 (from vibrations of 1.2, 1.6 and 3.8 THz at the site, and 2.0 and 3.9 THz across the saddle)", "note": "The barrier is under 3 kT from 25 °C in RPBE, and from 100 °C in r²SCAN+rVV10 and PBEsol. The motion is then no longer by separate hops, and the rate is only a scale.", "r²SCAN+rVV10": "3.1e10, 6.3e10, 1.4e11, 2.1e11", "PBEsol": "2.4e10, 5.0e10, 1.2e11, 1.9e11", "RPBE": "3.8e11, 4.6e11, 5.7e11, 6.4e11", "fastest_over_slowest": "16, 9.1, 4.8, 3.4"}}, "sites_and_saddles_in_r²SCAN+rVV10": {"terrace site": {"nearest_neighbours_A": "2 Ir at 2.67, 1 Ir at 2.68", "distance_beyond_the_edge's_row_A": -3.78, "height_over_the_edge's_row_A": 2.21, "most_displaced_atom_of_the_slab": "Ir, by 0.05 Å", "adatom's_Bader_charge_e": -0.07, "adatom's_Hirshfeld_moment_muB": 0.0, "change_in_the_work_function_eV": -0.36, "atoms_around_the_adatom_A": "Au 0.00 0.00 0.00; Ir 1.39 0.36 -2.26; Ir -1.39 0.36 -2.26; Ir 0.00 -1.99 -1.81; Ir 2.73 -1.95 -1.82; Ir -2.73 -1.95 -1.82; Ir 0.00 2.67 -2.74"}, "saddle on the terrace": {"energy_over_the_terrace_site_eV": 0.18, "nearest_neighbours_A": "1 Ir at 2.61, 1 Ir at 2.62", "distance_beyond_the_edge's_row_A": -3.33, "height_over_the_edge's_row_A": 2.26, "most_displaced_atom_of_the_slab": "Ir, by 0.05 Å", "adatom's_Bader_charge_e": -0.07, "adatom's_Hirshfeld_moment_muB": 0.0, "change_in_the_work_function_eV": -0.35, "adatom's_rough_share_of_the_motion_along_the_path": 0.98, "atoms_around_the_adatom_A": "Au 0.00 0.00 0.00; Ir 0.61 0.80 -2.41; Ir -0.78 -1.55 -1.95; Ir 1.96 -1.51 -1.94; Ir -2.13 0.78 -2.39; Ir 0.60 -3.74 -1.55; Ir 3.32 0.78 -2.41"}, "site at the brink": {"energy_over_the_terrace_site_eV": -0.074, "nearest_neighbours_A": "2 Ir at 2.66, 1 Ir at 2.72", "distance_beyond_the_edge's_row_A": -0.58, "height_over_the_edge's_row_A": 2.2, "most_displaced_atom_of_the_slab": "Ir, by 0.04 Å", "adatom's_Bader_charge_e": -0.1, "adatom's_Hirshfeld_moment_muB": 0.0, "change_in_the_work_function_eV": -0.35, "atoms_around_the_adatom_A": "Au 0.00 0.00 0.00; Ir -1.39 -1.03 -2.03; Ir 1.39 -1.03 -2.03; Ir 0.00 1.22 -2.44; Ir -2.73 1.20 -2.46; Ir 2.73 1.21 -2.46"}, "saddle of the descent by a hop": {"energy_over_the_terrace_site_eV": 0.014, "nearest_neighbours_A": "2 Ir at 2.60", "distance_beyond_the_edge's_row_A": 0.3, "height_over_the_edge's_row_A": 2.19, "most_displaced_atom_of_the_slab": "Ir, by 0.05 Å", "adatom's_Bader_charge_e": -0.12, "adatom's_Hirshfeld_moment_muB": 0.0, "change_in_the_work_function_eV": -0.3, "adatom's_rough_share_of_the_motion_along_the_path": 1.0, "atoms_around_the_adatom_A": "Au 0.00 0.00 0.00; Ir 1.40 -0.15 -2.18; Ir -1.40 -0.15 -2.18; Ir 0.00 2.06 -2.61; Ir 2.72 2.07 -2.62; Ir -2.72 2.07 -2.62"}, "site at the step's foot": {"energy_over_the_terrace_site_eV": -0.873, "nearest_neighbours_A": "2 Ir at 2.71, 2 Ir at 2.76, 1 Ir at 2.81", "distance_beyond_the_edge's_row_A": 2.39, "height_over_the_edge's_row_A": 0.14, "most_displaced_atom_of_the_slab": "Ir, by 0.07 Å", "adatom's_Bader_charge_e": -0.11, "adatom's_Hirshfeld_moment_muB": 0.0, "change_in_the_work_function_eV": -0.08, "atoms_around_the_adatom_A": "Au 0.00 0.00 0.00; Ir -1.39 0.20 -2.32; Ir 1.40 0.20 -2.32; Ir -1.37 2.32 -0.58; Ir 1.37 2.32 -0.58; Ir 0.00 -2.08 -1.89; Ir 0.00 2.51 -2.83; Ir -2.72 -2.07 -1.93; Ir 2.72 -2.07 -1.93"}, "saddle along the step's foot": {"energy_over_the_terrace_site_eV": -0.359, "nearest_neighbours_A": "1 Ir at 2.57, 1 Ir at 2.75, 1 Ir at 2.96, 1 Ir at 2.97", "distance_beyond_the_edge's_row_A": 2.77, "height_over_the_edge's_row_A": 0.18, "most_displaced_atom_of_the_slab": "Ir, by 0.13 Å", "adatom's_Bader_charge_e": -0.08, "adatom's_Hirshfeld_moment_muB": 0.0, "change_in_the_work_function_eV": -0.14, "adatom's_rough_share_of_the_motion_along_the_path": 1.0, "atoms_around_the_adatom_A": "Au 0.00 0.00 0.00; Ir 0.01 0.59 -2.50; Ir 0.01 2.66 -0.70; Ir -1.35 -1.70 -2.01; Ir 1.36 -1.70 -2.01; Ir -2.72 0.57 -2.39; Ir 2.74 0.57 -2.39; Ir -2.71 2.66 -0.71; Ir 2.73 2.66 -0.71"}}, "clean_surface": {"work_function_eV": {"r²SCAN+rVV10": 5.49, "PBEsol": 5.48, "RPBE": 5.22}}, "free_atom": {"moment_muB": {"r²SCAN+rVV10": 1.0, "PBEsol": 1.0, "RPBE": 1.0}}, "run_times": ["r²SCAN+rVV10 relaxation of a bulk metal in the DFT code (1 atoms): 12 s on 8 vCPUs (AMD EPYC).", "r²SCAN+rVV10 relaxation of a clean slab (80 atoms): 1,100 s on 16 vCPUs (AMD EPYC).", "search for sites and paths on the learned potential PET-MAD-S v1.6.0 (81 atoms): 675 s on 8 vCPUs (AMD EPYC).", "r²SCAN+rVV10 single points that steer the search in the DFT code, 3 runs (81 atoms): 20 to 25 s each on one H100.", "search for sites and paths on the learned potential PET-OMAD-S v1.0.0, corrected to the DFT points so far (81 atoms): 194 s on 16 vCPUs (AMD EPYC).", "r²SCAN+rVV10 points that settle a minimum, and its search for lower states, in the DFT code, 3 runs (81 atoms): 68 to 92 s each on one H100.", "r²SCAN+rVV10 points that settle a saddle, and its search for lower states, in the DFT code, 4 runs (81 atoms): 62 to 122 s each on one H100.", "search for sites and paths on the learned potential PET-OMAD-S v1.0.0, corrected to the DFT points so far, 2 runs (81 atoms): 113 to 231 s each on 8 vCPUs (AMD EPYC, Intel Xeon).", "r²SCAN+rVV10 single point of a clean slab, with the search for lower states, in the DFT code (80 atoms): 826 s on 16 vCPUs (AMD EPYC).", "r²SCAN+rVV10 states of a free atom in the DFT code (1 atoms): 41 s on 8 vCPUs (AMD EPYC).", "r²SCAN+rVV10 single points for the adatom's vibrations in the DFT code, 6 runs (81 atoms): 30 to 44 s each on one H100.", "PBEsol relaxation of a bulk metal in the DFT code (1 atoms): 8 s on 8 vCPUs (AMD EPYC).", "PBEsol relaxation of a clean slab, 2 runs (80 atoms): 39 to 290 s each on 16 vCPUs (AMD EPYC).", "PBEsol single point of a clean slab, with the search for lower states, in the DFT code (80 atoms): 305 s on 16 vCPUs (AMD EPYC).", "PBEsol states of a free atom in the DFT code (1 atoms): 10 s on 8 vCPUs (AMD EPYC).", "PBEsol points that settle a minimum, and its search for lower states, in the DFT code, 3 runs (81 atoms): 30 to 40 s each on one H100.", "PBEsol points that settle a saddle, and its search for lower states, in the DFT code, 3 runs (81 atoms): 35 to 40 s each on one H100.", "RPBE relaxation of a bulk metal in the DFT code (1 atoms): 9 s on 8 vCPUs (AMD EPYC).", "RPBE relaxation of a clean slab, 2 runs (80 atoms): 39 to 423 s each on 16 vCPUs (AMD EPYC).", "RPBE single point of a clean slab, with the search for lower states, in the DFT code (80 atoms): 300 s on 16 vCPUs (AMD EPYC).", "RPBE states of a free atom in the DFT code (1 atoms): 9 s on 8 vCPUs (AMD EPYC).", "RPBE points that settle a minimum, and its search for lower states, in the DFT code, 3 runs (81 atoms): 29 to 44 s each on one H100.", "RPBE points that settle a saddle, and its search for lower states, in the DFT code, 3 runs (81 atoms): 30 to 45 s each on one H100."]}